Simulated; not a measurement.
{"formula": "BaAu4Bi2", "space_group": "I4/mmm", "property": "Bader charges", "method": {"name": "r²SCAN+rVV10, with Bader's analysis of the density", "program": "our DFT code", "known_error": "In our tests on over 100 crystals, our DFT code's and VASP's mean charges of an element differed by 0.01 e in the median, and by about 0.3 e at most, in perchlorates, where our DFT code's match a calculation with all the electrons."}, "notes": ["A Bader charge is not an oxidation state: in a salt it's usually smaller, and in an alloy it also counts how the atoms share the space.", "Our own script averages the atoms' charges, and gives any maximum of the density on a bond between two like atoms of a non-metal or metalloid to those atoms.", "Electrons between the atoms, as in an electride, count as an atom's unless the density has a maximum there.", "The values leave out spin–orbit coupling."], "structure": {"cell": {"a": 7.445, "c": 6.289}, "sites": [["Ba", "2a", 0, 0, 0], ["Au", "8h", 0.313, 0.313, 0], ["Bi", "4d", 0, 0.5, 0.25]], "relaxed_in": "r²SCAN+rVV10", "starting_structure": "a calculated one from the Alexandria database"}, "values": {"mean_charges_e": {"Ba": 1.37, "Au": -0.54, "Bi": 0.4}, "mean_basin_volumes_Å3": {"Ba": 25.6, "Au": 24.8, "Bi": 24.7}}, "ground_state": {"method": "r²SCAN+rVV10", "program": "our DFT code", "energy_above_hull_meV_per_atom": 137, "magnetic_order": "none"}, "run_times": {"this_property": ["Our DFT code, r²SCAN+rVV10 single point with Bader charges (7 atoms, 8×8×8 k-mesh): 50 s on 4 vCPUs (Intel Xeon)."]}}